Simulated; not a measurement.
{"formula": "Tl4Ta2S11", "space_group": "P-1", "property": "an insulator's gap by GW with its levels iterated, and r²SCAN's screening held", "method": {"name": "evGW₀, starting from the crystal as relaxed in r²SCAN+rVV10", "program": "VASP 6.6.1; our DFT code", "as_run": ["evGW₀, by VASP on top of our DFT code's G₀W₀, on the structure that r²SCAN+rVV10 relaxed in our DFT code, without spin–orbit coupling or phonons. The levels in G are iterated, while the orbitals and the screening stay r²SCAN's."], "by_quantity": ["band gap, least direct gap: evGW₀"], "in_general": "The quasiparticle levels are put back into the Green's function until they reproduce themselves, while the orbitals and the screening stay r²SCAN's. That suits s and p semiconductors, and fails where r²SCAN's bands are poor. Spin–orbit coupling and phonons are left out. On nine simple solids it missed measured gaps, with phonons' effect removed, by 0.1 eV on average and 0.4 at worst. Our DFT code calculates the first step and VASP the further cycles. Our own scripts extrapolate the first step in plane waves and k-points, add the cycles' change, and interpolate onto denser bands."}, "notes": ["evGW₀, by VASP on top of our DFT code's G₀W₀, on the structure that r²SCAN+rVV10 relaxed in our DFT code, without spin–orbit coupling or phonons. The levels in G are iterated, while the orbitals and the screening stay r²SCAN's."], "values": {"band_gap_by_evGW₀_in_eV": 2.62, "least_direct_gap_by_evGW₀_in_eV": 2.66}, "structure": {"cell": {"a": 7.716, "b": 8.872, "c": 13.251, "alpha": 73.02, "beta": 88.76, "gamma": 85.9}, "sites": [["Tl", "2i", 0.0035, 0.278, 0.3834], ["Tl", "2i", 0.2494, 0.5902, 0.9169], ["Tl", "2i", 0.2819, 0.0278, 0.9316], ["Tl", "2i", 0.4347, 0.2391, 0.522], ["Ta", "2i", 0.1644, 0.8887, 0.3105], ["Ta", "2i", 0.3824, 0.631, 0.198], ["S", "2i", 0.0295, 0.3208, 0.616], ["S", "2i", 0.0966, 0.9337, 0.7484], ["S", "2i", 0.1028, 0.5589, 0.1532], ["S", "2i", 0.1081, 0.8003, 0.1318], ["S", "2i", 0.1322, 0.1381, 0.1693], ["S", "2i", 0.2296, 0.9593, 0.4571], ["S", "2i", 0.2307, 0.5989, 0.3903], ["S", "2i", 0.3826, 0.5156, 0.685], ["S", "2i", 0.4583, 0.3467, 0.257], ["S", "2i", 0.4666, 0.8675, 0.2465], ["S", "2i", 0.4813, 0.2994, 0.9636]], "relaxed_in": "r²SCAN+rVV10", "starting_structure": "a measured one from the Crystallography Open Database"}, "notes_on_the_results": {"notes": ["Band gap by evGW₀: 2.62 eV, indirect, from Γ to the zone-boundary point k = (0, 0, 0.5). At their nearest, the two edges' k-points lie 0.25 Å⁻¹ apart. The least direct gap is 2.66 eV, at a point near k = (−0.2, 0.38, 0.38). Other k-points, in another valley or along a flat band, lie so near an edge in energy that whether the gap is direct is too close to tell. Taken at face value, the valence band is about as high at a point near k = (−0.17, 0.29, 0.17) as at Γ, and the conduction band is about as high at a point near k = (−0.22, 0.44, 0.49) as at the zone-boundary point k = (0, 0, 0.5). Here k is in the reciprocal axes of the conventional cell.", "Between the two edge states r²SCAN gives a gap of 1.61 eV, one step of GW from it gives 2.46 and evGW₀ gives 2.62.", "One step keeps only the share Z of the correction, 0.75 at the top and 0.76 at the bottom, and iterating the levels restores part of the rest.", "Convergence: the first step is our DFT code's, extrapolated in its k-mesh and basis, with a remainder that is fitted to higher cutoffs in small cells. What the cycles add to it is VASP's, on 2 k-points with the screening cut off at 100 eV. The numerical error is about ±0.09 eV, its largest part from the first step's extrapolations.", "Spin–orbit coupling narrows r²SCAN's gap by 0.05 eV, which isn't included."], "on_the_method": {"caveats": ["The numerical error is about ±0.09 eV, its largest part from the first step's extrapolations."], "uncertainty_of_the_calculation": {"band gap": "0.09 eV"}}}, "run_times": {"this_calculation": ["Our DFT code, G₀W₀@r²SCAN quasiparticle energies with their ground state, 3 runs (34 atoms): from 52 s (1 k-point, 2,318 bands, 105 eV screening cutoff) to 1.7 min (1 k-point, 4,369 bands, 165 eV screening cutoff) on 16 vCPUs (Intel Xeon), summing to 3.4 min.", "Our DFT code, G₀W₀@r²SCAN quasiparticle energies with their ground state, 2 runs (34 atoms): 66 s (8 k-points, 2,109 bands, 100 eV screening cutoff) and 3.6 min (1 k-point, 8,442 bands, 260 eV screening cutoff) on 60 vCPUs (AMD EPYC).", "Our DFT code, G₀W₀@r²SCAN quasiparticle energies with their ground state (34 atoms, 1 k-point, 2,109 bands, 100 eV screening cutoff): 30 s on 4 vCPUs (AMD EPYC).", "Our DFT code, r²SCAN+rVV10 single point with band energies (34 atoms, 18 k-points, bands at 3 k-points): 14 s on 16 vCPUs (Intel Xeon).", "Our DFT code, r²SCAN single point, 2 runs (34 atoms): 11 s (18 k-points) and 39 s (60 k-points) on 16 vCPUs (Intel Xeon).", "Our DFT code, r²SCAN single point with band energies, 5 runs (34 atoms, 18 k-points): from 13 s (bands at 4 k-points) to 44 s (bands at 83 k-points) on 16 vCPUs, summing to 2.6 min.", "Our DFT code, r²SCAN+SOC single point with band energies (34 atoms, 18 k-points, with a search for the band edges over many further k-points): 71 s on 16 vCPUs (Intel Xeon)."]}}